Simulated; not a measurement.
{"material": "amorphous Si₇₁Y₂₀La₉ oxynitride with 32% N", "family": "silicate glasses and oxynitrides", "design": {"base": "Si", "second": "Y", "second_percent": 20, "third": "La", "third_percent": 9, "fourth": null, "fourth_percent": 0, "nitrogen": 32}, "nominal_atomic_percent": {"La": 3.46, "N": 19.69, "O": 41.84, "Si": 27.32, "Y": 7.69}, "method": "One cell of this glass, which learned potentials quenched from the melt and DFT then relaxed. One cell's values scatter about the glass's. Springs kept the hot anions from pairing. So fast a quench leaves more disorder than a real glass has, and the composition may really crystallise or unmix. VASP then calculated the cells in r²SCAN+rVV10 at one k-point, without spin. A cell counts as relaxed if no force is over 0.15 eV/Å. A learned potential proposes how the ions follow a strain or a field, and directions in which it slides are pinned. That can leave one cell's modulus a fifth too high. The moduli are Voigt's averages, an upper bound. Neighbours are counted within 1.32 times the cation's usual distance to its three nearest anions, and their means are over the cations. The mean bond length averages each kind of bond's median. The formation energy is from the elements' crystals and molecules, whose runs had their own cutoff and k-meshes, with no correction. The electrons' responses are plain r²SCAN's. The spectrum is of independent electrons on a finer mesh, with the empty bands raised by HSE06's shift. Tauc's line is fitted where α is 30,000 to 200,000 per cm, and no gap is given where it ends well below the cells' lowest transitions. The index is at 633 nm, from ε∞ in a finite field, with that spectrum's dispersion.", "check_against_measurements": {"summary": "Against measurements on dense films and bulk glasses of oxides and oxynitrides, this method's mean error, and its root-mean-square error in a change, were: density 1% low and 5% (45 cases); Young's modulus 18% low and 21% (29 cases); index 1% high and 3% (34 cases); dielectric constant κ 3% low and 37% (76 cases); Tauc gap 13% low and 23% (31 cases, and 1 with no value). Over amorphous materials of all sorts, they were 1% high and 2% for 50 bond lengths, and 1% high and 13% for 53 coordination numbers. No formation energy or thermal conductivity was compared.", "properties": {"density": {"bar": "met", "least_change_taken_as_resolved": "12%"}, "Young's modulus": {"bar": "missed, with an error in a change of 21% (23% among films), against a bar of 11% and 64% for predicting no change", "least_change_taken_as_resolved": "26%"}, "refractive index": {"bar": "missed, with an error in a change of 4.1% among films, against a bar of 3.5% and 19% for predicting no change", "least_change_taken_as_resolved": "7%"}, "dielectric constant κ": {"bar": "missed, with an error in a change of 37% (45% among films), against a bar of 15% and 90% for predicting no change", "least_change_taken_as_resolved": "45%"}, "Tauc gap": {"bar": "missed, with an error in a change of 23%, against a bar of 9% and 39% for predicting no change", "least_change_taken_as_resolved": "26%"}, "mean bond length": {"bar": "missed, with an error in a change of 2.7% among films, against a bar of 2% and 22% for predicting no change", "least_change_taken_as_resolved": "4%"}, "mean coordination number": {"bar": "missed, with an error in a change of 13% (15% among films), against a bar of 10% and 69% for predicting no change", "least_change_taken_as_resolved": "17%"}}}, "atoms_in_the_cell": {"La": 4, "N": 20, "O": 42, "Si": 27, "Y": 8}, "density_g_per_cm3": 3.658, "youngs_modulus_gpa": 94.664, "mean_coordination": 4.692, "mean_bond_length_angstrom": 1.982, "formation_energy_ev_per_atom": -2.582, "static_dielectric_constant": 12.951, "refractive_index": 1.827, "tauc_gap_ev": 5.028, "bulk_modulus_gpa": 72.096, "shear_modulus_gpa": 36.944, "electronic_dielectric_constant": 3.263, "hse06_gap_between_levels_at_gamma_ev": 4.284, "failures": [], "structure_from_the_learned_potential": {"cubic_cell_side_angstrom": 11.064, "positions_angstrom": {"La": [[10.298, 0.63, 8.777], [4.31, 5.017, 10.62], [4.231, 6.786, 3.784], [9.823, 5.448, 7.461]], "N": [[10.73, 6.05, 3.807], [8.139, 2.873, 4.301], [9.152, 7.94, 5.242], [3.642, 8.546, 5.345], [5.62, 0.476, 0.961], [4.086, 1.548, 9.826], [10.914, 9.387, 9.7], [8.362, 6.849, 2.688], [5.392, 2.027, 3.234], [0.807, 8.352, 5.119], [5.937, 7.301, 9.852], [5.897, 4.173, 5.381], [6.222, 1.699, 7.903], [6.717, 4.503, 2.696], [0.999, 4.103, 7.561], [6.024, 3.046, 10.484], [0.384, 3.114, 4.927], [8.342, 3.562, 6.928], [10.461, 9.737, 7.04], [8.61, 7.855, 10.995]], "O": [[3.389, 7.042, 9.298], [9.018, 10.654, 0.032], [7.327, 5.656, 0.451], [4.893, 10.116, 9.55], [3.747, 8.732, 1.625], [10.591, 6.269, 1.135], [3.253, 0.249, 7.743], [2.106, 4.467, 10.017], [6.166, 10.064, 5.77], [9.744, 10.392, 4.502], [4.074, 4.097, 3.432], [7.444, 10.945, 2.88], [0.638, 10.887, 0.908], [2.348, 2.088, 3.151], [3.928, 2.772, 1.099], [2.765, 2.373, 6.169], [2.804, 6.293, 0.861], [1.914, 7.423, 2.938], [10.035, 8.795, 2.077], [8.608, 2.237, 9.185], [2.266, 5.938, 5.005], [8.534, 0.855, 7.013], [4.855, 6.216, 7.322], [0.114, 7.179, 8.306], [8.158, 5.658, 9.199], [0.631, 2.177, 9.627], [2.344, 10.4, 10.045], [2.124, 10.73, 5.502], [5.788, 7.099, 1.934], [7.762, 2.172, 1.708], [8.21, 9.545, 8.925], [6.06, 7.743, 4.88], [8.397, 5.45, 5.142], [10.633, 4.655, 9.71], [10.702, 1.666, 2.996], [4.458, 3.831, 8.45], [0.75, 1.37, 6.91], [9.329, 4.209, 2.001], [5.265, 8.616, 7.553], [1.88, 8.949, 7.536], [1.421, 8.359, 0.404], [0.819, 4.04, 2.337]], "Si": [[7.609, 4.019, 5.494], [6.989, 6.046, 2.028], [4.813, 7.3, 8.514], [9.148, 6.604, 4.261], [0.869, 3.701, 9.252], [9.148, 9.321, 10.204], [2.172, 9.102, 5.9], [7.821, 2.181, 7.721], [1.15, 2.977, 6.373], [5.194, 8.718, 5.896], [3.607, 0.028, 9.325], [9.432, 7.491, 1.439], [0.303, 8.785, 8.054], [2.313, 0.823, 6.585], [2.502, 7.753, 1.461], [1.064, 9.865, 10.871], [8.091, 3.414, 2.745], [6.518, 1.064, 2.254], [10.342, 9.133, 5.479], [7.481, 6.736, 10.196], [0.829, 2.713, 3.354], [3.802, 2.605, 2.704], [5.258, 2.528, 8.977], [1.131, 6.874, 4.308], [4.995, 1.838, 0.172], [10.693, 5.124, 2.343], [5.67, 3.658, 3.812]], "Y": [[5.44, 9.169, 0.397], [9.742, 1.522, 5.169], [3.898, 4.559, 6.536], [7.6, 9.264, 4.276], [1.242, 6.454, 10.107], [9.878, 10.945, 2.02], [6.589, 10.503, 7.91], [8.298, 3.765, 10.599]]}}, "structure_relaxed_by_dft": {"cubic_cell_side_angstrom": 11.056, "positions_angstrom": {"La": [[10.3, 0.637, 8.79], [4.318, 5.036, 10.607], [4.223, 6.785, 3.771], [9.805, 5.452, 7.46]], "N": [[10.731, 6.042, 3.807], [8.157, 2.85, 4.308], [9.15, 7.917, 5.265], [3.645, 8.553, 5.332], [5.607, 0.489, 0.944], [4.083, 1.545, 9.811], [10.898, 9.38, 9.693], [8.359, 6.84, 2.694], [5.384, 2.027, 3.224], [0.81, 8.344, 5.126], [5.926, 7.297, 9.855], [5.905, 4.172, 5.374], [6.221, 1.704, 7.895], [6.729, 4.477, 2.69], [0.969, 4.102, 7.562], [6.009, 3.067, 10.464], [0.389, 3.116, 4.919], [8.342, 3.559, 6.934], [10.455, 9.741, 7.038], [8.61, 7.842, 10.995]], "O": [[3.376, 7.073, 9.305], [8.993, 10.65, 0.012], [7.327, 5.657, 0.453], [4.885, 10.104, 9.545], [3.754, 8.741, 1.629], [10.592, 6.266, 1.138], [3.271, 0.248, 7.718], [2.102, 4.483, 10.009], [6.184, 10.049, 5.759], [9.731, 10.37, 4.493], [4.071, 4.103, 3.424], [7.417, 10.905, 2.863], [0.606, 10.903, 0.887], [2.348, 2.074, 3.154], [3.917, 2.782, 1.095], [2.767, 2.385, 6.163], [2.806, 6.302, 0.872], [1.908, 7.432, 2.942], [10.027, 8.796, 2.081], [8.605, 2.235, 9.194], [2.281, 5.936, 4.997], [8.536, 0.851, 7.023], [4.846, 6.227, 7.329], [0.124, 7.177, 8.297], [8.142, 5.652, 9.191], [0.643, 2.175, 9.621], [2.326, 10.404, 10.02], [2.112, 10.733, 5.486], [5.77, 7.061, 1.942], [7.768, 2.142, 1.711], [8.181, 9.476, 8.913], [6.054, 7.722, 4.882], [8.4, 5.428, 5.136], [10.617, 4.648, 9.711], [10.693, 1.656, 2.995], [4.433, 3.829, 8.426], [0.753, 1.377, 6.911], [9.334, 4.192, 1.996], [5.258, 8.624, 7.549], [1.886, 8.956, 7.529], [1.422, 8.371, 0.414], [0.828, 4.029, 2.324]], "Si": [[7.615, 3.997, 5.494], [6.99, 6.024, 2.035], [4.802, 7.316, 8.52], [9.149, 6.591, 4.269], [0.868, 3.705, 9.249], [9.134, 9.305, 10.192], [2.174, 9.104, 5.89], [7.821, 2.183, 7.726], [1.149, 2.988, 6.367], [5.194, 8.714, 5.891], [3.601, 0.03, 9.31], [9.426, 7.486, 1.446], [0.309, 8.785, 8.048], [2.32, 0.828, 6.573], [2.503, 7.765, 1.469], [1.052, 9.868, 10.857], [8.102, 3.386, 2.75], [6.504, 1.051, 2.246], [10.334, 9.122, 5.485], [7.474, 6.736, 10.192], [0.831, 2.703, 3.35], [3.797, 2.602, 2.701], [5.246, 2.535, 8.959], [1.133, 6.871, 4.311], [4.984, 1.855, 0.163], [10.695, 5.115, 2.346], [5.666, 3.654, 3.811]], "Y": [[5.444, 9.19, 0.391], [9.751, 1.49, 5.18], [3.909, 4.569, 6.518], [7.605, 9.231, 4.26], [1.226, 6.454, 10.112], [9.849, 10.945, 2.011], [6.596, 10.5, 7.897], [8.3, 3.764, 10.607]]}}, "run_times": ["melt and quench on the learned potential PET-MAD-S 1.6 (with VASP's single points, to correct its pressure), 6 runs (96 to 101 atoms): 3,329 to 4,010 s each on 4 vCPUs (Intel Xeon).", "r²SCAN+rVV10 relaxation in VASP, 6 runs (96 to 101 atoms): 235 to 679 s each on 16 vCPUs (AMD EPYC, Intel Xeon).", "r²SCAN response to a field in VASP, 4 runs (99 to 101 atoms): 1,369 to 2,401 s each on 16 vCPUs (AMD EPYC, Intel Xeon).", "r²SCAN response to a field in VASP (again, by damped steps, as the Born charges had missed their sum rule) (101 atoms): 3,091 s on 16 vCPUs (AMD EPYC).", "r²SCAN+rVV10 force constants in VASP, 4 runs (99 to 101 atoms): 530 to 1,521 s each on 16 vCPUs (AMD EPYC, Intel Xeon).", "r²SCAN+rVV10 elastic constants in VASP, 6 runs (96 to 101 atoms): 715 to 1,298 s each on 16 vCPUs (AMD EPYC, Intel Xeon).", "HSE06 levels in VASP, 4 runs (99 to 101 atoms): 227 to 305 s each on 16 vCPUs (AMD EPYC).", "r²SCAN optical spectrum in VASP, 4 runs (99 to 101 atoms): 486 to 620 s each on 16 vCPUs (Intel Xeon)."]}